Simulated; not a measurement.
{"formula": "SrPd3Bi3", "space_group": "P6_3/m", "property": "relaxed structure and formation energy", "method": {"name": "r²SCAN+rVV10", "program": "dft"}, "notes": ["A learned potential took the relaxation's first steps, and DFT finished it. No distortion of lower symmetry was looked for, except any that an order of spins or orbitals brings, so the crystal may be unstable against one.", "The hull is built from a list of measured and predicted phases of these elements, in the same method. Most of those were relaxed by a learned potential and then loosely by DFT, which in a few left the potential's cell as it was.", "In our tests the cohesive energies of 22 transition metals missed by 0.4 eV per atom on average, and a compound carries its elements' errors in proportion.", "Without spin–orbit coupling, which lowers free atoms of Tl, Pb, Bi and Po, the cohesive energy is too high.", "The states at the Fermi level are averaged over about 0.1 eV.", "The formation energy is relative to fcc Sr (ferromagnetic in r²SCAN+rVV10, unlike the real metal; the moments lower that metal by about 8 meV per Sr atom), fcc Pd (ferromagnetic in r²SCAN+rVV10, unlike the real metal; the moments lower that metal by about 10 meV per Pd atom) and rhombohedral Bi.", "Our list of phases has no other structure of this formula, so none was compared."], "values": {"formation_energy_eV_per_atom": -0.463, "energy_above_hull_meV_per_atom": 79, "cohesive_energy_eV_per_atom": 3.74, "band_gap_eV": 0.0, "states_at_fermi_level_per_eV_per_atom": 0.56, "unenhanced_sommerfeld_coefficient_mJ_per_K2_per_mol_of_atoms": 1.33, "density_g_per_cm3": 9.82, "volume_Å3_per_atom": 24.98, "magnetic_order": "none", "formation_energy_with_spin_orbit_eV_per_atom": -0.431, "band_gap_with_spin_orbit_eV": 0.0, "states_at_fermi_level_with_spin_orbit_per_eV_per_atom": 0.51, "dimensions_of_bonding": 3, "is_polar": false, "nearest_neighbours_Å": {"Pd–Bi": 2.74, "Sr–Pd": 3.24}, "neighbours": {"Sr": "9 Pd (3 at 3.24 and 6 at 3.29 Å) and 3 Bi at 3.59 Å [6 more Bi at 3.91 Å]", "Pd": "4 Bi (1 at 2.74 and 3 at 2.83 Å), 2 Pd at 2.94 Å and 3 Sr (1 at 3.24 and 2 at 3.29 Å)", "Bi": "4 Pd (1 at 2.74 and 3 at 2.83 Å), 4 Bi at 3.53 Å and 1 Sr at 3.59 Å [2 more Sr at 3.91 Å]"}, "lowest_mixture_of_other_formulas": [{"formula": "SrPd2Bi2", "space_group": "P2_1/m", "share_of_atoms": 0.714, "formation_energy_eV_per_atom": -0.637, "structure_is_from": "the Materials Project"}, {"formula": "PdBi", "space_group": "P6_3/mmc", "share_of_atoms": 0.286, "formation_energy_eV_per_atom": -0.306, "structure_is_from": "the Materials Project"}], "energy_above_that_mixture_meV_per_atom": 79}, "structure": {"cell": {"a": 9.22, "c": 4.75}, "sites": [["Sr", "2c", "1/3", "2/3", 0.25], ["Pd", "6h", 0.4538, 0.062, 0.25], ["Bi", "6h", 0.2999, 0.262, 0.25]], "relaxed_in": "r²SCAN+rVV10", "before_relaxation": {"source": "a calculated one from the Alexandria database", "space_group": "P6_3/m", "cell": {"a": 9.382, "c": 4.818}, "sites": [["Sr", "2c", "1/3", "2/3", 0.25], ["Pd", "6h", 0.4522, 0.0614, 0.25], ["Bi", "6h", 0.3034, 0.2646, 0.25]]}}, "notes_on_the_results": {"notes": ["The values with spin–orbit coupling rest on a further run, with no atom moved. All the others leave it out. In our tests on four compounds of Pb, formation energies lay 0.12 eV per atom below measured enthalpies on average without the coupling, and 0.03 below with it. The coupling's change in the states at the Fermi level is only rough, above all near a band's edge, since its tetrahedra aren't corrected for the bands' curvature.", "No lower state came from starting with parallel or opposed spins."], "on_the_method": {"known_error": "On compounds with a large volume per atom in our tests, it missed measured formation enthalpies by 0.06 eV per atom and volumes by 1.7% on average. Its competing phases and elements may have used any of our builds. Put on one zero, their energies agreed within 0.13 meV per atom in nine of ten, but about one magnetic run in fifty ended in another state."}}, "run_times": {"relaxation_and_ground_state": ["The learned potential PET-MAD, first guess at the structure, which DFT may not use (14 atoms): 11 s on 4 vCPUs (Intel Xeon).", "r²SCAN+rVV10 single point, 2 runs (14 atoms): 21 s (128 k-points, light settings) and 32 s (45 k-points, spin-polarised) on 4 vCPUs (Intel Xeon).", "r²SCAN+rVV10 single point, 9 runs: from 6 s (14 atoms, 128 k-points, spin-polarised, light settings) to 26 s (28 atoms, 4×4×4 k-mesh, spin-polarised, light settings) on 16 vCPUs, summing to 2.3 min.", "r²SCAN+rVV10 relaxation (14 atoms, 128 k-points, 5 steps): 9 s on 16 vCPUs (AMD EPYC).", "r²SCAN+rVV10 single point with band energies (14 atoms, 225 k-points, bands at 100 k-points): 13 s on 16 vCPUs (AMD EPYC).", "r²SCAN+rVV10 single point with density of states (14 atoms, 96 k-points, 768-point k-mesh for the density of states): 16 s on 16 vCPUs (Intel Xeon).", "r²SCAN+rVV10+SOC single point with density of states (14 atoms, 96 k-points, 768-point k-mesh for the density of states): 45 s on 16 vCPUs (AMD EPYC).", "Together these used 63 vCPU-minutes."]}}